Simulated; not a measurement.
{"formula": "Ca3Cu2Ge2P4", "space_group": "P-3m1", "property": "orbital make-up of the electronic states", "method": {"name": "r²SCAN+rVV10, with Löwdin's projections of the states", "program": "our DFT code", "known_error": "In our tests on 61 crystals, our DFT code and VASP agreed within 0.05 eV on a centre and 1 point on a share nine times in ten, but another choice of orbitals often changes a share by 10 to 60% of itself, and typically moves a centre by 0.1 eV, or by 0.3 for an early metal's d and 0.7 for a metal's p."}, "notes": ["Our DFT code projects the states on free atoms' orbitals, made orthogonal by Löwdin's method, and our own script averages over energy, so counts and shares are approximate.", "A shell's centre is the mean energy of the middle 80% of its filled states, over all its element's atoms, and its marks are the means around their 10% and 90% points. Its count includes its share of the bonds, so a formally empty shell has one too.", "Energies are from the Fermi level, and states are counted down to −12 eV, or −17 for Ge 4s, Ge 4p and P 3p. A shell may have gaps between its marks, so its centre is a mean and needn't be a level. Weight in a distant band can pull a mark far out, and the centre too.", "Densities of states are of both spins, and are converged to about 5%, except beside narrow peaks and in dips. Those at the Fermi level are averaged over about 0.1 eV, so beside a steep edge they take in its tail.", "The rest of the states lies in shells that aren't named, such as most elements' outer s, or in no orbital, as between the atoms. Most metals' empty p shells aren't projected on, so their neighbours' counts and shares take in part of that weight.", "The empty d shell of Ca is projected on for the shares, and not for the counts.", "The d shell of Ca is wide enough to take in part of the neighbours' states, so its weight at the Fermi level can be too high."], "structure": {"cell": {"a": 3.91, "c": 16.869}, "sites": [["Ca", "1a", 0, 0, 0], ["Ca", "2c", 0, 0, 0.236], ["Cu", "2d", "1/3", "2/3", 0.1189], ["Ge", "2d", "1/3", "2/3", 0.5839], ["P", "2d", "1/3", "2/3", 0.3454], ["P", "2d", "1/3", "2/3", 0.8822]], "relaxed_in": "r²SCAN+rVV10", "starting_structure": "a calculated one from the Open Quantum Materials Database"}, "values": {"filled_shells": {"Cu 3d": {"electrons_per_atom": 9.8, "centre_eV": -3.88, "lower_mark_eV": -5.0, "upper_mark_eV": -2.4}, "Ge 4s": {"electrons_per_atom": 1.8, "centre_eV": -8.09, "lower_mark_eV": -12.5, "upper_mark_eV": -2.1}, "Ge 4p": {"electrons_per_atom": 2.2, "centre_eV": null, "lower_mark_eV": null, "upper_mark_eV": -2.0}, "P 3p": {"electrons_per_atom": 4.3, "centre_eV": -3.75, "lower_mark_eV": -6.6, "upper_mark_eV": -1.6}}, "states_at_the_fermi_level_per_eV_per_atom": 0.086, "mean_states_per_eV_per_atom_in_ranges_from_the_fermi_level": {"−1.5 to 0 eV": 0.13, "−0.3 to 0 eV": 0.043, "0 to 0.3 eV": 0.16, "0 to 1.5 eV": 0.41}, "shares_at_the_fermi_level_percent": {"P 3p": 27, "Ge 4p": 25, "Ca 3d": 15, "Cu 3d": 6, "Ge 4s": 4, "the rest": 22}, "states_at_the_fermi_level_per_eV_per_atom_of_its_element": {"Ca 3d": 0.049, "Cu 3d": 0.029, "Ge 4s": 0.019, "Ge 4p": 0.12, "P 3p": 0.064}}, "ground_state": {"method": "r²SCAN+rVV10", "program": "our DFT code", "energy_above_hull_meV_per_atom": 90, "magnetic_order": "none"}, "notes_on_the_results": {"notes": ["Part of Ge 4p lies far down, among the s bands, which pull its lower mark down to −10.8 eV, and can pull its centre too, which comes out at −4.37 eV, so neither is given as a value.", "Within 1.5 eV of the Fermi level the density of states, per eV and atom and averaged over about 0.1 eV, is highest (0.59) at +0.90 eV. Within 1.5 eV of the Fermi level it is lowest (0.039) at −0.15 eV."]}, "run_times": {"this_property": ["Our DFT code, r²SCAN+rVV10 single point with density of states, 2 runs (11 atoms, 363 k-points, 1,444-point k-mesh for the density of states): 20 to 25 s each on 16 vCPUs (AMD EPYC).", "Of these, the runs added for the analysis of the shells (methods run: r²SCAN+rVV10) used 6.7 vCPU-minutes.", "Of these, the runs added for the analysis of the Fermi level (methods run: r²SCAN+rVV10) used 5.3 vCPU-minutes.", "A calculation may also rest on runs that weren't added for it."]}}